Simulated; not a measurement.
{"formula": "MgGeTeO6", "space_group": "P-31c", "property": "point defect", "of": {"defect": "F on O's site"}, "method": {"name": "r²SCAN supercell at one k-point, searched from several starting structures in PBEsol, corrected for its size, and set against HSE06's band edges", "program": "VASP 6.6.1, with our DFT code for the band edges and the permittivity, and pydefect 0.10.1 for the correction"}, "notes": ["Charges from +1 to −1 were calculated, in a supercell of 72 atoms whose images lie 9.9 Å apart. There, at one mean-value k-point, away from Γ, VASP relaxed eleven defect structures with PBEsol, and then, with r²SCAN, the best at each charge that the defect held. A relaxation stops, often at its first step in the second functional, once it is predicted to gain under 4 meV more in the first or 8 meV in the second, and that gain is counted. One that runs out of steps may have up to 50 meV left. The size correction (after Kumagai and Oba) uses a static permittivity of 7.8 to 10.6 by axis.", "The remaining notes are on the crystal's structure and ground state.", "The gap in r²SCAN is typically 20 to 30% too narrow, by our tests."], "caution": "Some of these results are doubtful; see the notes after them.", "values": {"host_band_gap_eV": 4.73, "stable_charges": [1, 0, -1], "transition_levels": [{"charges": "+1/0", "above_valence_band_eV": 3.73, "below_conduction_band_eV": 1.0}, {"charges": "0/-1", "above_valence_band_eV": 3.88, "below_conduction_band_eV": 0.85}], "formation_energy_with_fermi_level_at_valence_band_top_eV": {"+1": -1.39, "0": 2.34, "-1": 6.22}, "formation_energy_with_fermi_level_in_mid_gap_eV": 0.98, "growth_for_these_energies": {"chemical_potentials_from_elements_at_0_K_eV": {"F": -3.08, "O": -1.01}, "in_equilibrium_with": ["solid GeO₂ from the Materials Project", "solid MgF₂ from the Materials Project", "solid Mg₃TeO₆ from the Materials Project", "solid Mg₂Te₃O₈ from the Materials Project"]}, "unpaired_electrons": {"+1": 0, "0": 1, "-1": 0}, "capture_of_a_carrier": {"charge_before": 0, "captures": "hole", "zero_phonon_line_eV": 3.73, "relaxation_energy_eV": 1.61, "mean_phonon_energy_meV": 60, "huang_rhys_factor": 26.8, "classical_barrier_to_nonradiative_capture_eV": 0.7, "emission_peak_if_radiative_eV": 2.12, "emission_width_at_300_K_eV": 0.81}}, "structure": {"cell": {"a": 4.969, "c": 9.096}, "sites": [["Mg", "2b", 0, 0, 0], ["Ge", "2c", "1/3", "2/3", 0.25], ["Te", "2d", "2/3", "1/3", 0.25], ["O", "12i", 0.0045, 0.359, 0.1354]], "relaxed_in": "r²SCAN", "starting_structure": "a calculated one from the Alexandria database"}, "ground_state": {"method": "r²SCAN", "program": "our DFT code", "energy_above_hull_meV_per_atom": 0, "magnetic_order": "none"}, "notes_on_the_results": {"notes": ["Aligned by the mean electrostatic potential, HSE06's valence-band top lies 0.92 eV below r²SCAN's, and its conduction-band bottom 0.32 eV above r²SCAN's, whose gap is 3.49 eV with the supercell's settings. These values leave out spin–orbit coupling, which hardly changes the ground state's gap. Unless it is said below, a deep level stays put while those edges move, so its depth changes by that edge's shift.", "At a charge of +1, it has 1 Te at 2.07 Å, 1 Ge at 2.10 Å and 1 Mg at 2.24 Å, where O had 1 Ge at 1.90 Å, 1 Te at 1.93 Å and 1 Mg at 2.16 Å. At a charge of 0, with one unpaired electron and 86% of the atoms' spin on one Te and four O, it has 1 Ge at 2.00 Å, 1 Mg at 2.05 Å and 1 Te at 2.37 Å, where O had 1 Ge at 1.90 Å, 1 Te at 1.93 Å and 1 Mg at 2.16 Å, and lies 0.4 Å off the site. At a charge of −1, it has 1 Ge at 1.96 Å, 1 Mg at 1.98 Å, 1 O at 2.39 Å and 1 Te at 2.50 Å, where O had 1 Ge at 1.90 Å, 1 Te at 1.93 Å and 1 Mg at 2.16 Å, and lies 0.6 Å off the site.", "By these energies the crystal can't form from O₂ at 1000 K and 1 bar (−1.10 eV for O), so the growth that needs the least of that gas is taken, whether or not it is the best.", "At a charge of 0 the defect can capture a hole from the valence-band top, which frees 3.73 eV. The atoms then move, by 2.4 amu^½ Å in mass-weighted distance, and give 1.61 eV to phonons, so the emission peaks at 2.12 eV. Of that relaxation, 0.39 eV is the correction for the cell's size, mostly for the ions' polarisation beyond it. The motion and its forces are only those within the cell. By the forces that set off that motion, the phonons' mean energy is 60 meV, and so the Huang–Rhys factor is 27. That makes the band 0.73 eV wide at half its height in the cold, and 0.81 eV at 300 K. The two states' parabolas cross 0.70 eV up, which is the classical barrier to capture without light. Any error in HSE06's gap passes into these energies. Stiff modes rule the phonons' mean energy, so the Huang–Rhys factor is a lower bound. The hole is taken from its band's edge, though by this method it first traps itself in this crystal, by 0.76 eV, which would lower the zero-phonon line by as much. In our tests in GaN, this method's emission peaks were 0.15 to 0.9 eV too low.", "With the Fermi level less than 1.39 eV above the valence-band top its energy is below zero, so it would form until it had pushed the Fermi level back.", "The charge 0 is stable by only 0.08 eV, which is within this method's error, so it may not be stable at all. Only the nearest neighbours are listed, so longer bonds may be left out. HSE06 often makes so wide a gap too narrow, by a few tenths of an eV or, in the widest, by over 2 eV, so levels may lie further from one edge or both than is given, and one just inside the true gap may be missed. The edges' error also passes into the formation energies of charged states, and of those with a shallow or localised carrier."], "on_the_method": {"known_error": "Twenty donors' levels were 0.15 eV from measured ones on average, but the seven deeper than 0.1 eV were 0.4 off and the worst 1.4; formation energies were 0.5 eV off for Schottky and Frenkel pairs, nearly all in halides, and a like calculation of neutral oxygen vacancies was 0.8 eV off."}}, "run_times": {"this_property": ["Our DFT code, r²SCAN single point (18 atoms, 75 k-points): 8 s on 4 vCPUs (Intel Xeon Platinum 8488C).", "Our DFT code, HSE06 single point with band energies (18 atoms, 32 k-points, bands at 3 k-points): 45 s on 16 vCPUs (Intel Xeon Platinum 8488C).", "Our DFT code, r²SCAN single point with band energies (18 atoms, 144 k-points, bands at 4 k-points): 15 s on 4 vCPUs (Intel Xeon 6975P-C).", "Our DFT code, r²SCAN DFPT Γ-point phonons, permittivity and Born charges with their ground state (18 atoms, 75 k-points, further k-points of its own for the field's response): 29 s on 16 vCPUs (AMD EPYC).", "pydefect, finite-size charge corrections, 12 runs: 2 s each on 4 vCPUs (Intel Xeon), summing to 24 s.", "Its runs, timed or not, include those on the perfect crystal, and any on an element, but not those behind its hull of competing phases."]}}